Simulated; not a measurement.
{"formula": "Ba2CrF6", "space_group": "Cmce", "property": "Bader charges", "method": {"name": "r²SCAN+U (U = 1 eV on Cr), with Bader's analysis of the density", "program": "our DFT code", "known_error": "In our tests on over 100 crystals, our DFT code's and VASP's mean charges of an element differed by 0.01 e in the median, and by about 0.3 e at most, in perchlorates, where our DFT code's match a calculation with all the electrons."}, "notes": ["A Bader charge is not an oxidation state: in a salt it's usually smaller, and in an alloy it also counts how the atoms share the space.", "Our own script averages the atoms' charges, and gives any maximum of the density on a bond between two like atoms of a non-metal or metalloid to those atoms.", "The remaining notes are on the crystal's structure and ground state.", "In our tests on five chlorides and bromides, the gap in r²SCAN with a U was up to 1.5 eV too narrow. We have tested no fluoride, whose gap may be several eV too narrow.", "r²SCAN+U can choose the wrong magnetic order, or give one to a crystal that really has none."], "caution": "The crystal's structure or ground state is in some doubt; see the notes after the results.", "values": {"mean_charges_e": {"Ba": 1.72, "Cr": 1.56, "F": -0.83}, "mean_basin_volumes_Å3": {"Ba": 23.4, "Cr": 10.4, "F": 14.0}}, "structure": {"cell": {"a": 15.962, "b": 5.915, "c": 5.991}, "sites": [["Ba", "8d", 0.3468, 0, 0], ["Cr", "4a", 0, 0, 0], ["F", "8d", 0.1224, 0, 0], ["F", "8e", 0.25, 0.2481, 0.25], ["F", "8f", 0, 0.199, 0.6483]], "relaxed_in": "r²SCAN+U (U = 1 eV on Cr)", "starting_structure": "a calculated one from the Alexandria database"}, "ground_state": {"method": "r²SCAN+U", "program": "our DFT code", "energy_above_hull_meV_per_atom": 34, "magnetic_order": "ferromagnetic", "kind_of_order_is_decided_in_this_method": false}, "notes_on_the_results": {"notes": ["The remaining notes are on the crystal's structure and ground state.", "The lowest calculated mixture of competing phases rests on the fitted energy of Cr, with which that metal's compounds are usually off by 0.1 eV for each of its atoms, and seldom by over 0.3. Alloys and other metal-rich compounds of Cr are left out in r²SCAN+U, and one of them might lower the mixture.", "The magnetic order is undecided, since the lowest states are too close to rank with confidence."]}, "run_times": {"this_property": ["Our DFT code, r²SCAN+U single point with Bader charges (18 atoms, 160 k-points, spin-polarised): 26 s on 16 vCPUs (AMD EPYC)."]}}